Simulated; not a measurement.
{"formula": "MgMnF4", "space_group": "P2_1/c", "property": "electric field gradients and quadrupole couplings", "method": {"name": "r²SCAN+U (U = 1.7 eV on Mn)", "program": "dft", "known_error": "In our tests on 74 crystals, none a known magnet or with a U, 83 quadrupole couplings lay typically 10% from the measured ones, but small ones can be far off, and in four salts with nearly degenerate d orbitals Fe's Mössbauer splittings were mostly 1.6 to 3 times too large."}, "notes": ["The gradients are for atoms at rest. Vzz is the tensor's principal value of largest size. A coupling is the size of eQVzz/h, for the isotope's tabulated quadrupole moment Q (Stone, IAEA, INDC(NDS)-0833, 2021). A site's number counts its element's sites in the structure's order.", "The gradients are those of the magnetic state, whose order, uneven filling of the orbitals or slight distortion can give a site a gradient or an asymmetry that the structure's symmetry forbids. Where it makes a site's atoms differ, the largest is given. An NQR line leaves out the hyperfine field of that order, which would split it.", "The remaining notes are on the crystal's structure and ground state.", "In our tests on five chlorides and bromides, the gap in r²SCAN with a U was up to 1.5 eV too narrow. We have tested no fluoride, whose gap may be several eV too narrow.", "r²SCAN+U can choose the wrong magnetic order, or give one to a crystal that really has none."], "caution": "Some of these results are doubtful; see the notes after them.", "structure": {"cell": {"a": 5.688, "b": 4.787, "c": 5.672, "beta": 111.6}, "sites": [["Mg", "2a", 0, 0, 0], ["Mn", "2d", 0.5, 0, 0.5], ["F", "4e", 0.1367, 0.2054, 0.3331], ["F", "4e", 0.3374, 0.6767, 0.6328]], "relaxed_in": "r²SCAN+U (U = 1.7 eV on Mn)", "starting_structure": "a calculated one from the Alexandria database"}, "values": {"sites": {"Mg": {"Vzz_1e21_V_per_m2": 0.51, "asymmetry": 0.96, "isotope": "25Mg", "quadrupole_coupling_size_MHz": 2.46, "highest_NQR_line_MHz": 0.657}, "Mn": {"Vzz_1e21_V_per_m2": 3.74, "asymmetry": 0.16, "Vzz_axis": "at 87° to its shortest bond (to F)", "isotope": "55Mn", "quadrupole_coupling_size_MHz": 29.8, "highest_NQR_line_MHz": 8.9}, "F1": {"Vzz_1e21_V_per_m2": -4.98, "asymmetry": 0.26}, "F2": {"Vzz_1e21_V_per_m2": -5.29, "asymmetry": 0.41}}}, "ground_state": {"method": "r²SCAN+U", "program": "dft", "energy_above_hull_meV_per_atom": 7, "magnetic_order": "antiferromagnetic"}, "notes_on_the_results": {"notes": ["By Löwdin's projections, Mn's d orbitals hold 5.19 electrons, and dxy + dx²−y² − (dxz + dyz)/2 − dz² is +0.02, with z along the axis of Vzz. These counts move charge from anions to cations, so they compare only between sites with like neighbours, and to about 0.03 electron. A positive imbalance makes Vzz more positive, but uneven p orbitals, which aren't counted, often outweigh it.", "Where the asymmetry is near 1, Vzz's sign and axis say little."]}, "run_times": {"this_property": ["r²SCAN+U single point with electric field gradients (24 atoms, 128 k-points, spin-polarised): 29 s on 16 vCPUs (AMD EPYC).", "r²SCAN+U single point (24 atoms, 128 k-points, spin-polarised): 40 s on 16 vCPUs (AMD EPYC).", "Together these used 18 vCPU-minutes."]}}